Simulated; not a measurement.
{"formula": "Ba2SmMoO6", "space_group": "P-1", "property": "effective masses", "method": {"name": "r²SCAN+U without spin–orbit coupling or phonons, as the bare bands' conductivity masses, averaged over each edge's carriers at 300 K", "program": "Our DFT code and BoltzTraP2 26.3.1"}, "notes": ["A carrier's mass is the harmonic mean over directions.", "The distance to the next band is the least at one k-point, among the states within 0.1 eV of the edge.", "Real 4f levels, which are left out, can lie within the gap, and then take the place of a band edge.", "The moments are held in their order, which a real crystal may have lost at 300 K. Another order, even of nearly the same energy, can halve or double a heavy mass.", "Values are capped at 50 mₑ. A heavier mass is only rough, and the interpolation's noise can make it far too light.", "These masses can depend strongly on the U, and with the same U two codes differed by a quarter in one of our tests. Real carriers in such a crystal may hop as small polarons, which are left out.", "The remaining notes are on the crystal's structure and ground state.", "Sm is calculated as trivalent, with its 4f electrons held in the core, so their moment and levels are left out. Its PAW file is pslibrary's, regenerated with an added f projector that was set by agreement with VASP.", "Sm's empty 4f level may really lie below the conduction band, and narrow the gap.", "The gap in r²SCAN+U may be too narrow, but a U on Mo or W can also open a gap in a crystal that is really a metal.", "r²SCAN+U can choose the wrong magnetic order, or give one to a crystal that really has none.", "A U can give moments to a compound with one d electron that really has none, as it does the metal SrVO₃, and VO₂, whose ions really pair.", "With a U, an order of the d orbitals can distort a crystal far more than it really does."], "caution": "Some of these results are doubtful; see the notes after them.", "structure": {"cell": {"a": 5.965, "b": 5.98, "c": 6.001, "alpha": 119.13, "beta": 119.23, "gamma": 91.11}, "sites": [["Ba", "2i", 0.2486, 0.7458, 0.4959], ["Sm", "1a", 0, 0, 0], ["Mo", "1e", 0.5, 0.5, 0], ["O", "2i", 0.2303, 0.698, 0.0009], ["O", "2i", 0.2744, 0.278, 0.5314], ["O", "2i", 0.3008, 0.2298, 0.9818]], "relaxed_in": "r²SCAN+U (U = 2.7 eV on Mo)", "starting_structure": "a calculated one from the Materials Project"}, "values": {"electron_mass_mₑ": 1.0, "electron_masses_by_direction_mₑ": {"along [111]": 0.67, "at 3° from c": 0.68, "along [1−10]": "over 50"}, "electron_density_of_states_mass_mₑ": 1.9, "effective_density_of_conduction_states_at_300_K_per_cm3": 6.4e+19, "distance_to_the_next_conduction_band_of_its_spin_eV": 0.19, "hole_mass_mₑ": 5.0, "hole_masses_by_direction_mₑ": {"at 6° from [1−10]": 3.4, "at 8° from the normal to the ab plane": 3.7, "at 6° from [110]": 32}, "hole_density_of_states_mass_mₑ": 8.6, "effective_density_of_valence_states_at_300_K_per_cm3": 6.3e+20, "distance_to_the_next_valence_band_of_its_spin_eV": 1.66}, "ground_state": {"method": "r²SCAN+U", "program": "our DFT code", "energy_above_hull_meV_per_atom": 0, "magnetic_order_without_4f_moments": "antiferromagnetic"}, "notes_on_the_results": {"notes": ["Electrons: 0.67 mₑ along [111], 0.68 at 3° from c and 57 along [1−10], with a harmonic mean of 1.01. Their density-of-states mass, with all bands and valleys, is 1.86 mₑ. At the edge's own wavevector, the next band of its spin lies 0.28 eV higher. Among the states within 0.1 eV of the edge, that vertical distance falls to about 0.19 eV.", "The magnetic cell is twice as large as the crystal's primitive cell. That folds the bands, so the next band can be the same one, brought from another wavevector.", "The remaining notes are on the crystal's structure and ground state.", "The crystal's relaxation began in space group I4/m with 10 atoms in the primitive cell, and didn't keep that symmetry."], "on_the_method": {"known_error": "We have no test on magnets or on bands as narrow as its holes', whose masses depend strongly on the functional and the U, and whose real carriers often hop as small polarons."}}, "run_times": {"this_property": ["Our DFT code, r²SCAN+U single point with band energies, 5 runs (20 atoms, 144 k-points, spin-polarised): from 50 s (bands at 98 k-points) to 1.9 min (bands at 320 k-points) on 16 vCPUs (AMD EPYC), summing to 6.5 min.", "BoltzTraP2, band interpolation and Boltzmann transport (20 atoms, 8 bands, 620 irreducible k-points): 6 s on 4 vCPUs (Intel Xeon).", "Together these used 1.7 vCPU-hours."]}}